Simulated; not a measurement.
{"formula": "PaOsSn", "space_group": "P-62m", "property": "relaxed structure and formation energy", "method": {"name": "r²SCAN", "program": "dft", "known_error": "On compounds of Pa to Cm in our tests, with or without rVV10, it missed over 50 measured formation enthalpies by 0.07 to 0.08 eV per atom and 147 volumes by 2.2% on average. Its competing phases and elements may have used any of our builds. Put on one zero, their energies agreed within 0.13 meV per atom in nine of ten, but about one magnetic run in fifty ended in another state."}, "notes": ["A learned potential took the relaxation's first steps, and DFT finished it. No distortion of lower symmetry was looked for, except any that an order of spins or orbitals brings, so the crystal may be unstable against one.", "The values with spin–orbit coupling rest on a further run, with no atom moved. All the others leave it out. With Pa to Cm we haven't tested the coupling's effect on the formation energy against measurement, and it can differ much between functionals and between programs.", "The hull is built from a list of measured and predicted phases of these elements, in the same method. Most of those were relaxed by a learned potential and then loosely by DFT, which in a few left the potential's cell as it was.", "In our tests the cohesive energies of 22 transition metals missed by 0.4 eV per atom on average, and a compound carries its elements' errors in proportion.", "In our tests the cohesive energies of Th to Cm missed by up to 1 eV per atom.", "The states at the Fermi level are averaged over about 0.1 eV.", "A label such as Os1 counts that element's sites, in the structure's order.", "Our list of phases has no other structure of this formula, so none was compared.", "Few compounds of Pa have been made, so a missing competing phase is likelier than usual.", "r²SCAN puts grey tin, the reference for Sn, about 0.1 eV per atom too far below white tin, the metal (against the real difference in Mehl et al., arXiv:2010.07168). So a metal's formation energy can be about 0.1 eV too high for each Sn atom, as our fit to measured intermetallics also finds, with a wide scatter. That changes its energy above the hull only where elemental Sn is a competing phase.", "Protactinium has no stable isotope, so this crystal is radioactive.", "DFT can miss strong correlation in the 5f bands of protactinium, so the real states at the Fermi level may be quite different."], "structure": {"cell": {"a": 7.398, "c": 4.014}, "sites": [["Pa", "3f", 0.411, 0, 0], ["Os", "1a", 0, 0, 0], ["Os", "2d", "1/3", "2/3", 0.5], ["Sn", "3g", 0.7469, 0, 0.5]], "relaxed_in": "r²SCAN", "before_relaxation": {"source": "a calculated one from the Alexandria database", "space_group": "P-62m", "cell": {"a": 7.432, "c": 4.015}, "sites": [["Pa", "3f", 0.4106, 0, 0], ["Os", "1a", 0, 0, 0], ["Os", "2d", "1/3", "2/3", 0.5], ["Sn", "3g", 0.7463, 0, 0.5]]}}, "values": {"formation_energy_eV_per_atom": -0.448, "energy_above_hull_meV_per_atom": 0, "cohesive_energy_eV_per_atom": 6.37, "band_gap_eV": 0.0, "states_at_fermi_level_per_eV_per_atom": 0.37, "unenhanced_sommerfeld_coefficient_mJ_per_K2_per_mol_of_atoms": 0.86, "density_g_per_cm3": 14.14, "volume_Å3_per_atom": 21.14, "magnetic_order": "none", "formation_energy_with_spin_orbit_eV_per_atom": -0.48, "band_gap_with_spin_orbit_eV": 0.0, "states_at_fermi_level_with_spin_orbit_per_eV_per_atom": 0.45, "dimensions_of_bonding": 3, "is_polar": false, "nearest_neighbours_Å": {"Os–Sn": 2.74, "Pa–Os": 3.0}, "neighbours": {"Pa": "5 Os (4 at 3.00 and 1 at 3.04 Å), 6 Sn (2 at 3.19 and 4 at 3.33 Å) and 4 Pa at 3.87 Å", "Os1": "6 Sn at 2.74 Å and 3 Pa at 3.04 Å", "Os2": "3 Sn at 2.81 Å and 6 Pa at 3.00 Å", "Sn": "4 Os (2 at 2.74 and 2 at 2.81 Å), 6 Pa (2 at 3.19 and 4 at 3.33 Å) and 2 Sn at 3.24 Å"}, "lowest_mixture_of_other_formulas": [{"formula": "PaOs", "space_group": "Cmcm", "share_of_atoms": 0.444, "formation_energy_eV_per_atom": -0.493, "structure_is_from": "OQMD"}, {"formula": "PaSn3", "space_group": "Pm-3m", "share_of_atoms": 0.444, "formation_energy_eV_per_atom": -0.278, "structure_is_by_analogy": true}, {"formula": "Os", "share_of_atoms": 0.111}], "energy_above_that_mixture_meV_per_atom": -106}, "notes_on_the_results": {"notes": ["The formation energy is relative to tetragonal Pa, hcp Os and grey Sn.", "The relaxed crystal is itself among the listed phases, one from Alexandria.", "No lower state came from starting with parallel spins."]}, "run_times": {"relaxation_and_ground_state": ["The learned potential PET-MAD, first guess at the structure, which DFT may not use (9 atoms): 13 s on 4 vCPUs (AMD EPYC).", "r²SCAN single point, 5 runs (9 atoms): from 11 s (54 k-points, spin-polarised) to 32 s (225 k-points, spin-polarised, light settings) on 4 vCPUs, summing to 1.8 min.", "r²SCAN relaxation (9 atoms, 225 k-points, 6 steps): 43 s on 4 vCPUs (Intel Xeon).", "r²SCAN single point with band energies (9 atoms, 270 k-points, bands at 120 k-points): 15 s on 16 vCPUs (Intel Xeon).", "r²SCAN single point with density of states (9 atoms, 112 k-points, 896-point k-mesh for the density of states): 25 s on 4 vCPUs (Intel Xeon).", "r²SCAN+SOC single point with density of states (9 atoms, 112 k-points, 896-point k-mesh for the density of states): 36 s on 16 vCPUs (Intel Xeon).", "Together these used 26 vCPU-minutes."]}}